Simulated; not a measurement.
{"formula": "LuAlO3", "space_group": "Imma", "property": "Seebeck coefficient against doping and temperature", "of": {"carriers": "holes"}, "method": {"name": "Boltzmann equation at a constant relaxation time, on HSE06's bands with spin–orbit coupling", "program": "The DFT code and BoltzTraP2 26.3.1", "known_error": "In our only tests with gaps over 1 eV in r²SCAN, on three oxides and TiCoSb, whose gaps reach 2.2 eV, it fell short of all 14 measured coefficients, typically by a third. Our tests had bands that were fitted to HSE06's levels at fewer k-points."}, "notes": ["Each mass is that of one parabolic band with as many holes and the same conductivity or Seebeck coefficient.", "The values without an axis are for grains of all orientations side by side.", "While one sign of carrier conducts, the coefficient depends on how the relaxation time changes with energy, and not on its length. The second set of values has scattering in proportion to the density of states, which in doped crystals missed measurements by more, nearly always falling short, and sometimes had the wrong sign.", "Doping only moves the Fermi level in the static crystal's bands, which is crude at 10²¹ per cm³. Phonon drag and polarons are left out, and whether the crystal can be so doped or so heated isn't calculated.", "The remaining notes are on the crystal's structure and ground state.", "The gap in r²SCAN is typically 20 to 30% too narrow, by our tests."], "caution": "Some of these results are doubtful; see the notes after them.", "structure": {"cell": {"a": 5.167, "b": 7.413, "c": 5.179}, "sites": [["Lu", "4e", 0, 0.25, 0.48], ["Al", "4a", 0, 0, 0], ["O", "4e", 0, 0.25, 0.8997], ["O", "8g", 0.25, 0.0557, 0.25]], "relaxed_in": "r²SCAN", "starting_structure": "a guess, made by putting other elements into another crystal's structure, and relaxing or resizing it with learned potentials"}, "values": {"net_doping_per_cm3": [1e+18, 1e+19, 1e+20, 1e+21], "seebeck_coefficient_microvolt_per_K": {"300 K": [589, 392, 209, 89], "600 K": [716, 519, 325, 159], "900 K": [794, 596, 400, 218]}, "seebeck_coefficient_with_scattering_by_density_of_states_microvolt_per_K": {"300 K": [518, 320, 134, 33], "600 K": [623, 425, 231, 74], "900 K": [694, 496, 300, 121]}, "seebeck_coefficient_by_axis_microvolt_per_K": {"a": {"300 K": [576, 379, 195, 74], "600 K": [697, 499, 306, 144], "900 K": [778, 580, 384, 206]}, "b": {"300 K": [581, 384, 196, 65], "600 K": [703, 505, 312, 161], "900 K": [811, 613, 418, 248]}, "c": {"300 K": [677, 480, 296, 127], "600 K": [778, 579, 381, 184], "900 K": [818, 620, 422, 225]}}, "conductivity_over_relaxation_time_1e18_per_ohm_m_s": {"300 K": [0.02, 0.2, 1.8, 14], "600 K": [0.014, 0.14, 1.4, 12], "900 K": [0.011, 0.11, 1.1, 9.8]}, "conductivity_over_relaxation_time_by_axis_1e18_per_ohm_m_s": {"a": {"300 K": [0.042, 0.42, 3.8, 24], "600 K": [0.027, 0.27, 2.6, 20], "900 K": [0.019, 0.19, 1.9, 16]}, "b": {"300 K": [0.0097, 0.096, 0.9, 5.3], "600 K": [0.0063, 0.063, 0.6, 4.6], "900 K": [0.0048, 0.048, 0.47, 4.2]}, "c": {"300 K": [0.007, 0.07, 0.77, 12], "600 K": [0.01, 0.1, 1.0, 11], "900 K": [0.0093, 0.093, 0.93, 9.1]}}, "fermi_level_below_the_valence_band_top_eV": {"300 K": [-0.11, -0.05, 0.02, 0.13], "600 K": [-0.3, -0.18, -0.05, 0.09], "900 K": [-0.51, -0.34, -0.16, 0.04]}, "conductivity_mass_in_electron_masses": {"300 K": [1.4, 1.4, 1.5, 2.0], "600 K": [1.9, 2.0, 2.0, 2.4], "900 K": [2.6, 2.6, 2.6, 2.9]}, "seebeck_mass_in_electron_masses": {"300 K": [2.1, 2.1, 2.2, 3.1], "600 K": [2.8, 2.8, 2.9, 3.3], "900 K": [3.4, 3.4, 3.5, 3.7]}, "highest_power_factor_over_relaxation_time_1e10_W_per_m_K2_s": {"300 K": 11, "600 K": 30, "900 K": 46}, "doping_at_that_power_factor_per_cm3": {"300 K": 7e+20, "600 K": 1e+21, "900 K": 1e+21}, "seebeck_coefficient_at_that_power_factor_microvolt_per_K": {"300 K": 106, "600 K": 159, "900 K": 218}, "gap_of_these_bands_eV": 6.29}, "ground_state": {"method": "r²SCAN", "program": "dft", "energy_above_hull_meV_per_atom": 57, "magnetic_order": "none"}, "notes_on_the_results": {"notes": ["HSE06's levels were calculated at every k-point. A rough fit to them, from r²SCAN's bands, served only to choose the first of those k-points.", "The bands have a gap of 6.29 eV, against a gap of 5.20 eV in r²SCAN with spin–orbit coupling.", "Within 0.3 eV of their top, the valence bands have maxima at Γ (one valley), at the zone-boundary point k = (0, 1, 0) (one valley, 0.09 eV lower), at the zone-boundary point k = (0.5, 0, 0.5) (2 valleys, 0.27 eV lower) and at Γ (one valley, 0.28 eV lower). Here k is in the reciprocal axes of the conventional cell. Valleys with a barrier of under 15 meV between them count as one. Where two bands cross, the interpolation can make the crossing look like a valley.", "The sums count the calculated bands' states within 1.2 eV of the band edges, with BoltzTraP2's limit on the Fermi function's argument (fd._FD_XMAX) set to 60. For the second set, our script finds the mean squared velocity at each energy in bins of 0.005 meV, on up to eight randomly shifted k-meshes.", "BoltzTraP2 interpolated the bands from 165 k-points that symmetry leaves distinct, and misses further points near the edges by about 1 meV. As a check, the sums were repeated with those further points in the interpolation, with other random shifts. That changes the given tables of Seebeck coefficients and conductivities by 1% or less, with a coefficient's size taken as at least 86 μV/K and at most 500.", "The highest power factor is sought among the dopings of 10¹⁷ to 10²¹ per cm³ that give the coefficient the carriers' own sign, and leave the Fermi level within 0.5 eV of the gap. At 600 and 900 K it is still rising at one of those limits.", "The remaining notes are on the crystal's structure and ground state.", "Another structure of this formula, one from the Materials Project in space group Pnma, lies 50 meV per atom below the crystal."]}, "run_times": {"this_property": ["r²SCAN+SOC single point with band energies, 4 runs (10 atoms, 5×5×5 k-mesh): from 5 s (bands at 27 k-points) to 18 s (bands at 103 k-points) on 16 vCPUs, summing to 40 s.", "r²SCAN+SOC single point with band energies, 2 runs (10 atoms, 5×5×5 k-mesh): 13 s (bands at 4 k-points) and 15 s (bands at 8 k-points) on 4 vCPUs (Intel Xeon).", "Gaussian-process model of a hybrid's correction to the bands, 4 runs: 1 to 2 s each on 4 vCPUs (AMD EPYC), summing to 6 s.", "HSE06+SOC single point with band energies, 3 runs (10 atoms, 48 k-points, light settings): from 33 s to 77 s (both of those: bands at 15 k-points) on 16 vCPUs, summing to 3.0 min.", "HSE06+SOC single point with band energies, 2 runs (10 atoms, 48 k-points, light settings): 99 s (bands at 7 k-points) and 13 min (bands at 186 k-points) on 16 vCPUs (Intel Xeon).", "BoltzTraP2, band interpolation and Boltzmann transport, 2 runs (10 atoms, 9 bands): 17 s (165 irreducible k-points) and 23 s (193 irreducible k-points) on 4 vCPUs (AMD EPYC).", "BoltzTraP2, band interpolation and search for valleys (10 atoms, 9 bands, 165 irreducible k-points): 3 s on 4 vCPUs (AMD EPYC).", "Together these used 5.0 vCPU-hours."]}}